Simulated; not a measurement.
{"formula": "AgPuS2", "space_group": "P2_1/m", "property": "magnetic ordering temperature, exchange couplings and magnons", "method": {"name": "r²SCAN fit to collinear orders' energies, with a classical Monte Carlo", "program": "The DFT code and UppASD 6.0.2", "known_error": "Our tests had too few crystals with such spins to give its error."}, "notes": ["The couplings are from the energies of collinear orders, with the relaxed crystal held. 27 runs were made, in cells of up to 32 atoms. The k-meshes have 24 to 90 points.", "The Curie–Weiss temperature is much rougher than an ordering temperature, and can have the wrong sign where couplings compete.", "With the same couplings, quantum spins S would have mean-field and Curie–Weiss temperatures (S + 1)/S times as large as these classical ones.", "The remaining notes are on the crystal's structure and ground state.", "A partly filled 5f shell has several states in r²SCAN, and a calculation can end in one that is up to 0.1 eV per atom above the lowest, with another gap and another ranking of the magnetic orders.", "r²SCAN puts the filled 5f levels of plutonium too high and the empty ones too low, so the real gap may be much wider than r²SCAN's.", "With spin–orbit coupling a gap in r²SCAN is usually too narrow, so it needn't be nearer the real one than the gap without.", "r²SCAN can choose the wrong magnetic order, or give one to a crystal that really has none."], "caution": "Some of these results are doubtful; see the notes after them.", "structure": {"cell": {"a": 6.57, "b": 4.145, "c": 7.286, "beta": 92.83}, "sites": [["Ag", "2e", 0.0931, 0.25, 0.3655], ["Pu", "2e", 0.4934, 0.25, 0.7579], ["S", "2e", 0.2835, 0.25, 0.0784], ["S", "2e", 0.7221, 0.25, 0.4356]], "relaxed_in": "r²SCAN", "starting_structure": "a calculated one from the Alexandria database"}, "values": {"neel_temperature_K": null}, "ground_state": {"method": "r²SCAN", "program": "dft", "energy_above_hull_meV_per_atom": 34, "magnetic_order": "antiferromagnetic"}, "notes_on_the_results": {"notes": ["The fit is too poor for any of the figures below to be given as a value. Such a misfit comes from couplings of more than two spins, from orbitals that are filled differently in different orders, or from longer couplings than could be fitted.", "They are fitted to E = −Σ J e·e over pairs of unit vectors, so a positive J favours parallel spins. There are 7 couplings, out to 7.3 Å, which take in those of longer bonds. Of the couplings, 6 are too small to tell from none, and taken as none. The model lacks a coupling between spins two steps apart along a row of neighbours, at 8.3 Å. The fit misses the energies by 5.9 meV per spin, where those energies span 26 meV per spin. The spins are Pu 5.0 μB, by the orders' net moments. Spin–orbit coupling is left out, and the functional describes the f moments of Pu badly, so what follows may be far from the truth.", "The chief couplings in meV, each with the first atom's number of such neighbours and how their spins lie: Pu–Pu −8.1 (2 at 7.15 Å, opposed).", "All of one atom's couplings add up to: Pu +16.2 meV. In such a sum each counts as positive where it favours this order. In the model, parallel spins lie 16 meV per spin above this order, with the structure held.", "In the model this order is stable against every small turn, so no spiral, canting or other order lies lower.", "In a classical Monte Carlo (UppASD) it orders at 2.3 K, against 63 K in mean field. Its couplings of over a twentieth of the strongest join the spins only into chains. The Monte Carlo's figure then rests on what little holds the order together, and on the shape of the sample that was simulated, so it isn't given as a value. Whether and where the real crystal orders would also depend on quantum fluctuations and on the anisotropy, which is left out. The Curie–Weiss temperature is −63 K for these classical spins.", "Magnons, by UppASD's linear spin-wave theory without anisotropy: their band is 6.5 meV wide, and long waves travel at 6.1 km/s in the fastest direction. The long waves' speed in the slowest direction couldn't be settled.", "The remaining notes are on the crystal's structure and ground state.", "The ground state's moments on plutonium are the spins alone, without the orbital moments that spin–orbit coupling brings. The real moments on plutonium, and their order, may be quite different, or they may vanish."]}, "run_times": {"this_property": ["r²SCAN single point, 2 runs (8 atoms, 90 k-points, spin-polarised): 89 s to 6.1 min each on 4 vCPUs (Intel Xeon).", "r²SCAN single point, 25 runs (spin-polarised): from 32 s (16 atoms, 60 k-points) to 40 min (32 atoms, 30 k-points) on 16 vCPUs, summing to 2.9 h.", "UppASD, classical Heisenberg Monte Carlo temperature scan with the model's ground state and spin waves (2 spins and 2 couplings per cell, supercells of some thousands of spins): 22 s on 16 vCPUs (AMD EPYC).", "Together these used 47 vCPU-hours."]}}